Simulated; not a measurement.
{"formula": "Cs2CdGe3S8", "space_group": "P2_12_12_1", "property": "relaxed structure and ground state", "method": {"name": "rev-vdW-DF2", "program": "VASP 6.6.1", "in_general": "The crystal is relaxed with density functional theory in VASP, a plane-wave PAW code, using rev-vdW-DF2, a nonlocal van der Waals functional, with spin. DFT starts from a learned potential's guess (PET-MAD or PET-OMat) where that lies near the starting structure, and from the starting structure too where the guess goes far. A few collinear magnetic orders are tried wherever a moment survives, and the relaxation keeps the starting symmetry unless such an order lowers it. All this is at 0 K, for perfectly ordered crystals, without zero-point energy, spin–orbit coupling or a Hubbard U. VASP gives the energies, forces and stresses, and our own optimiser moves the atoms and the cell, with the stress corrected for the finite cutoff."}, "structure": {"cell": {"a": 7.44, "b": 12.314, "c": 17.191}, "sites": [["Cs", "4a", 0.2313, 0.1903, 0.3478], ["Cs", "4a", 0.2464, 0.1265, 0.9473], ["Cd", "4a", 0.0245, 1.0004, 0.6527], ["Ge", "4a", 0.0237, 0.5288, 0.3456], ["Ge", "4a", 0.2344, 0.5516, 0.6764], ["Ge", "4a", 0.2398, 0.5596, 0.0172], ["S", "4a", 0.0042, 0.1238, 0.7711], ["S", "4a", 0.0024, 0.4163, 0.2383], ["S", "4a", 0.0109, 0.1218, 0.5321], ["S", "4a", 0.0068, 0.4074, 0.4481], ["S", "4a", 0.2164, 0.1327, 0.1504], ["S", "4a", 0.2164, 0.3734, 0.639], ["S", "4a", 0.2318, 0.3811, 0.0531], ["S", "4a", 0.2376, 0.3686, 0.8421]], "relaxed_in": "rev-vdW-DF2", "starting_structure": "a measured one from the Crystallography Open Database", "before_relaxation": {"space_group": "P2_12_12_1", "cell": {"a": 7.419, "b": 12.51, "c": 17.084}, "sites": [["Cs", "4a", 0.231, 0.1928, 0.3487], ["Cs", "4a", 0.2479, 0.1322, 0.9452], ["Cd", "4a", 0.0298, 0.9992, 0.6518], ["Ge", "4a", 0.029, 0.5297, 0.3461], ["Ge", "4a", 0.2315, 0.5481, 0.6774], ["Ge", "4a", 0.239, 0.5552, 0.0172], ["S", "4a", 0.0041, 0.1182, 0.7701], ["S", "4a", 0.009, 0.4218, 0.2393], ["S", "4a", 0.0097, 0.1158, 0.5307], ["S", "4a", 0.0124, 0.4124, 0.448], ["S", "4a", 0.2104, 0.1294, 0.15], ["S", "4a", 0.2138, 0.3768, 0.6371], ["S", "4a", 0.2323, 0.3833, 0.056], ["S", "4a", 0.2336, 0.3716, 0.8437]]}}, "values": {"volume_Å3_per_atom": 28.12, "density_g_per_cm3": 3.6, "formation_energy_eV_per_atom": -0.741, "band_gap_eV": 2.11, "least_direct_gap_eV": 2.12, "magnetic_order": "none"}, "measured": ["Measured at an unlisted temperature: a = 7.419 Å, b = 12.510 Å and c = 17.084 Å (Morris et al., Chemistry of Materials, 2013; COD 4001809). The relaxed volume is 0.7% smaller. In the measured cell, the relaxed fractional coordinates put every atom within 0.09 Å of its measured place."], "notes_on_the_results": {"notes": ["Relaxed Cs₂CdGe₃S₈: space group P2_12_12_1, 56 atoms in the primitive cell, 28.12 Å³ per atom, 3.60 g/cm³", "Neighbours: Cs1 has 10 S at 3.47 to 4.24 Å and 5 Ge at 4.24 to 4.50 Å [1 more S at 4.54 Å]. Cs2 has 9 S at 3.49 to 3.84 Å. Cd has 4 S (1 at 2.53, 2 at 2.54 and 1 at 2.56 Å) [CdS₄ tetrahedron, angles 100 to 116°]. Ge1, Ge2 and Ge3 have 4 S at 2.18 to 2.31 Å [GeS₄ tetrahedron, angles 95 to 117°]. S1 and S5 have 1 Ge at 2.18 to 2.20 Å, 1 Cd at 2.53 to 2.54 Å (Ge–S–Cd 98 to 104°) and 2 Cs at 3.47 to 3.68 Å. S2 and S7 have 2 Ge at 2.26 to 2.31 Å (84 to 102° apart) and 3 Cs at 3.61 to 4.07 Å. S3 has 1 Ge at 2.19 Å, 1 Cd at 2.56 Å (Ge–S–Cd 98°) and 3 Cs (1 at 3.67, 1 at 3.73 and 1 at 3.84 Å). S4 has 2 Ge at 2.26 and 2.31 Å (104° apart) and 3 Cs (1 at 3.59, 1 at 3.75 and 1 at 4.24 Å). S6 has 2 Ge at 2.27 and 2.29 Å (84° apart) and 2 Cs at 3.70 and 3.92 Å. S8 has 1 Ge at 2.18 Å, 1 Cd at 2.54 Å (Ge–S–Cd 105°) and 1 Cs at 3.49 Å. The shortest Ge–Ge distance is 3.07 Å and Cd–Ge 3.57 Å.", "Formation energy: −0.741 eV per atom, from bcc Cs (space group Im-3m), hcp Cd (space group P6_3/mmc), Ge (space group Fd-3m) and orthorhombic S₈ (space group Fddd).", "Magnetism: no moments survive from a start with parallel spins.", "Band gap (rev-vdW-DF2): 2.11 eV, indirect, from a point near k = (0, 0.33, 0) to Γ. At their nearest, the two edges' k-points lie 0.17 Å⁻¹ apart. The least direct gap is 2.12 eV, at Γ. Here k is in the reciprocal axes of the conventional cell."]}, "run_times": {"this_calculation": ["The learned potential PET-MAD, first guess at the structure, which DFT may not use (56 atoms): 31 s on 4 vCPUs (Intel Xeon).", "VASP, rev-vdW-DF2 single point, 2 runs (56 atoms): 10 min (4 k-points, spin-polarised, light settings) and 14 min (16 k-points) on 32 vCPUs.", "The learned potential PET-OMat, finite-difference Hessian to precondition DFT's relaxation (56 atoms): 28 s on 4 vCPUs (AMD EPYC).", "VASP, rev-vdW-DF2 relaxation (56 atoms, 4 k-points, 7 steps): 40 min on 32 vCPUs (AMD EPYC).", "VASP, rev-vdW-DF2 single point with band energies (56 atoms, 8 k-points, bands at 44 k-points): 50 min on 32 vCPUs (AMD EPYC).", "Together these used 61 vCPU-hours."]}}